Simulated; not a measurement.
{"material": "amorphous SiO₂/largely crystalline HfO₂ with an oxide layer of Tl", "family": "dipole layers between amorphous silica and largely crystalline hafnia", "design": {"dopant": "Tl", "codopant": null, "share": 50}, "added_cations_1e14_per_cm2": {"Tl": 7.26}, "method": "Learned potentials made this structure. NEP89 quenched the two films, and PET-MAD relaxed them, and then, with every mass set to 25 u, melted the middle of the stack at 5000 K, held it at 3200 K for 4.5 ps, cooled it to 1400 K in 9 ps and then to 100 K, and relaxed it. r²SCAN at 500 eV (PAW, Γ point, dipole correction) then relaxed it for up to 12 steps, towards 0.12 eV/Å. Atoms tagged 0 stayed where the potentials put them, and those tagged 2 moved as one body. The undoped stacks' and crystalline oxides' values were calculated beforehand in the DFT code, with the same PAW files. A threshold shift is the vacuum step of a blank, which is the same stack with a layer of HfO₂, less this stack's.", "check_against_measurements": "This method missed its check: for six elements, differences between mean shifts were 0.32 V off, where 0.25 was allowed and predicting no change gives 0.44. That supports a large change's direction, and not its size. The other quantities are unchecked. No measured shift was compared for Tl.", "limits": "There is no silicon channel, gate metal or fixed charge, and the layer was put at the interface by hand. The potentials have no explicit long-range electrostatics. PET-MAD's energies favour large dipoles more than r²SCAN's do, so it probably exaggerates differences between layers. The slab's free faces can set its gap. The melt's height is fixed by an assumed volume for each oxide, which the added thickness mostly repeats.", "note": "This is one small glass. Its step scatters from glass to glass by 0.6 to 1.2 V, depending on the layer, so only the mean of many is a prediction. A state's shares are as the DFT code divides it among the atoms, and another division would give other shares.", "zero_of_the_shifts": "The blank only adds HfO₂ to HfO₂, which should shift nothing, yet its vacuum step lies 0.26 ± 0.05 V from that of the stack with no layer, for an unknown cause. So the zero of these shifts is unsure by about that much, and those from the blank were mostly more negative than the measured ones.", "threshold_shift_of_all_cells_V": {"mean": -1.111, "standard_error": 0.082, "cells": 122, "mean_from_the_stack_with_no_layer": -0.859}, "r2SCAN": {"vacuum_step_hafnia_less_silica_eV": -0.264, "slab_gap_eV": 2.916, "highest_filled_state_shares": {"O": 0.6, "Si": 0.01, "Hf": 0.02, "Tl": 0.37}, "lowest_empty_state_shares": {"O": 0.28, "Si": 0.01, "Hf": 0.02, "Tl": 0.69}, "threshold_shift_V": -2.122, "largest_force_left_eV_per_angstrom": 0.097, "dopants": {"Tl": {"effective_coordination_number": 2.72, "oxygen_bond_angstrom": 2.563, "share_of_its_oxygens_on_Si": 0.59, "share_of_its_oxygens_on_Hf": 0.41}}, "Si_O_Si_bridges": 46, "oxygens_on_one_Si": 4, "O_O_bonds": 0}, "structure_from_the_learned_potentials": {"cell_angstrom": [10.5, 10.5, 29.0], "elements": "O Si Si Si O O O Si O O O Si Si O Si O Si Si Si O Si O O Si O O O Si Si O O O O O Si O O Si O O Si O O O O Si O O Si O O O O Si O Si O O O Si Si O O Si O O O O O O O O Hf O O Hf O O O O Hf O O Hf Hf O Hf O O O Hf O Hf O O O O O Hf O Hf O O O Hf O O Hf O O Hf Hf O O Hf O O O O Hf Hf O O O O Hf O Hf O O Hf O O O Hf O O O Hf O Hf O O Hf Tl O O Tl Tl Tl O Tl Tl Tl O Tl", "tags": "111000111110010001101110010110011100010110000011001010110000011100100001212122111212211222111112212121112212111121222211221111222212112222221121111111111111", "positions_angstrom": [[3.826, 2.481, 11.98], [3.848, 3.966, 11.34], [6.311, 7.472, 9.106], [1.159, 3.825, 5.904], [6.919, 7.622, 5.92], [6.469, 1.469, 6.141], [0.009, 4.306, 9.915], [0.797, 4.28, 11.388], [10.469, 0.367, 12.576], [7.202, 0.418, 11.261], [7.713, 0.419, 13.961], [8.874, 3.632, 6.23], [10.361, 4.846, 8.405], [5.166, 0.526, 13.223], [3.841, 4.795, 5.708], [1.033, 4.197, 7.491], [7.846, 0.888, 6.819], [7.083, 1.206, 9.798], [4.748, 10.124, 9.707], [4.77, 3.497, 5.309], [7.639, 3.23, 11.677], [9.96, 1.016, 10.095], [1.289, 8.468, 12.727], [8.081, 8.376, 6.804], [1.217, 0.791, 8.141], [0.093, 5.28, 12.389], [1.856, 8.238, 7.322], [6.741, 0.89, 12.838], [0.515, 10.487, 9.366], [8.982, 2.022, 6.523], [10.392, 9.069, 8.773], [4.921, 4.999, 11.984], [5.527, 8.716, 9.783], [9.045, 2.598, 12.132], [2.26, 1.358, 7.038], [3.602, 4.779, 7.307], [3.718, 9.927, 8.531], [10.21, 1.639, 11.606], [2.317, 4.683, 5.116], [7.4, 2.768, 10.125], [3.874, 0.892, 12.323], [7.567, 8.204, 8.363], [1.594, 2.268, 5.889], [10.159, 4.002, 5.278], [4.715, 6.122, 5.386], [6.066, 3.047, 6.192], [2.399, 4.702, 11.38], [5.53, 0.987, 9.404], [0.318, 7.854, 7.797], [0.245, 6.421, 8.571], [1.47, 10.042, 10.612], [8.157, 9.908, 6.262], [2.503, 0.382, 13.007], [4.162, 3.597, 8.249], [0.966, 2.664, 11.652], [6.324, 5.876, 11.854], [7.372, 3.883, 5.668], [3.384, 2.216, 7.85], [7.768, 0.681, 8.404], [3.17, 9.232, 7.155], [5.41, 7.195, 6.396], [4.204, 3.9, 9.786], [6.54, 6.458, 10.322], [1.315, 9.987, 12.284], [5.585, 6.609, 7.911], [2.811, 0.039, 6.262], [3.996, 10.358, 11.088], [9.612, 7.793, 6.676], [8.996, 4.578, 7.552], [4.389, 8.449, 6.464], [5.712, 3.369, 7.764], [6.425, 6.963, 12.994], [4.228, 0.018, 23.456], [1.827, 8.786, 20.225], [5.7, 0.019, 22.071], [3.241, 0.012, 19.711], [2.935, 8.776, 23.828], [8.22, 7.017, 21.876], [7.078, 0.098, 18.229], [7.086, 8.768, 20.131], [0.565, 5.364, 18.32], [8.224, 3.518, 21.878], [9.609, 8.772, 20.061], [4.228, 3.518, 23.458], [6.812, 5.271, 22.362], [4.324, 8.773, 19.806], [0.543, 8.786, 18.656], [5.695, 7.02, 22.069], [0.129, 1.768, 23.879], [0.128, 8.77, 23.881], [5.785, 1.779, 18.632], [9.866, 7.137, 18.142], [8.482, 3.499, 19.72], [4.591, 0.152, 18.099], [1.838, 7.106, 18.235], [2.975, 0.019, 21.87], [5.376, 8.767, 23.884], [1.82, 1.762, 20.233], [9.48, 3.518, 23.459], [4.604, 6.874, 18.17], [1.562, 5.273, 22.357], [1.852, 3.385, 18.213], [0.629, 5.078, 16.341], [4.359, 5.239, 20.075], [1.565, 1.77, 22.355], [0.444, 7.022, 22.066], [7.091, 6.932, 18.249], [6.815, 1.768, 22.364], [7.056, 1.782, 20.214], [9.584, 1.74, 20.084], [5.822, 8.732, 18.324], [8.466, 7.022, 19.713], [5.7, 3.52, 22.072], [7.078, 5.234, 20.228], [1.564, 8.771, 22.354], [0.449, 0.02, 22.065], [0.126, 5.27, 23.881], [5.373, 5.27, 23.884], [9.863, 0.008, 18.198], [3.188, 3.531, 19.743], [9.478, 7.019, 23.458], [8.226, 0.012, 21.878], [1.829, 5.253, 20.105], [9.568, 5.24, 19.785], [7.1, 3.512, 18.202], [8.423, 10.487, 19.741], [2.973, 3.521, 21.874], [9.483, 0.016, 23.458], [8.186, 5.271, 23.832], [8.189, 1.771, 23.833], [0.526, 1.715, 18.678], [2.933, 5.275, 23.828], [5.798, 8.692, 16.32], [4.615, 3.53, 18.167], [6.813, 8.769, 22.362], [2.968, 7.028, 21.872], [0.447, 3.521, 22.066], [2.936, 1.772, 23.827], [4.225, 7.021, 23.457], [5.376, 1.768, 23.884], [3.222, 6.999, 19.711], [4.341, 1.779, 20.037], [8.186, 8.768, 23.834], [5.789, 5.254, 18.654], [8.187, 9.404, 15.599], [6.579, 2.527, 12.668], [9.822, 3.308, 18.1], [5.935, 6.485, 15.301], [2.905, 7.411, 11.197], [8.769, 3.6, 15.879], [7.575, 4.81, 11.895], [0.008, 6.626, 14.601], [3.762, 9.852, 15.706], [2.606, 3.818, 15.859], [1.831, 0.015, 18.244], [9.398, 7.353, 11.555]]}, "structure_after_r2SCAN": {"cell_angstrom": [10.5, 10.5, 29.0], "elements": "O Si Si Si O O O Si O O O Si Si O Si O Si Si Si O Si O O Si O O O Si Si O O O O O Si O O Si O O Si O O O O Si O O Si O O O O Si O Si O O O Si Si O O Si O O O O O O O O Hf O O Hf O O O O Hf O O Hf Hf O Hf O O O Hf O Hf O O O O O Hf O Hf O O O Hf O O Hf O O Hf Hf O O Hf O O O O Hf Hf O O O O Hf O Hf O O Hf O O O Hf O O O Hf O Hf O O Hf Tl O O Tl Tl Tl O Tl Tl Tl O Tl", "tags": "111000111110010001101110010110011100010110000011001010110000011100100001212122111212211222111112212121112212111121222211221111222212112222221121111111111111", "positions_angstrom": [[3.869, 2.407, 11.935], [3.851, 3.91, 11.34], [6.33, 7.445, 9.102], [1.159, 3.825, 5.904], [6.919, 7.622, 5.92], [6.469, 1.469, 6.141], [0.026, 4.306, 9.916], [0.802, 4.208, 11.391], [10.471, 0.323, 12.563], [7.218, 0.351, 11.273], [7.675, 0.25, 14.012], [8.874, 3.632, 6.23], [10.361, 4.846, 8.405], [5.174, 0.444, 13.214], [3.841, 4.795, 5.708], [1.033, 4.197, 7.491], [7.846, 0.888, 6.819], [7.085, 1.146, 9.816], [4.743, 10.069, 9.719], [4.77, 3.497, 5.309], [7.645, 3.154, 11.7], [9.919, 0.973, 10.071], [1.322, 8.433, 12.638], [8.081, 8.376, 6.804], [1.217, 0.791, 8.141], [0.085, 5.122, 12.461], [1.856, 8.238, 7.322], [6.755, 0.781, 12.86], [0.509, 10.481, 9.351], [8.982, 2.022, 6.523], [10.392, 9.069, 8.773], [4.951, 4.926, 11.95], [5.521, 8.662, 9.792], [9.069, 2.539, 12.119], [2.26, 1.358, 7.038], [3.602, 4.779, 7.307], [3.718, 9.927, 8.531], [10.218, 1.578, 11.572], [2.317, 4.683, 5.116], [7.372, 2.706, 10.155], [3.884, 0.828, 12.326], [7.567, 8.204, 8.363], [1.594, 2.268, 5.889], [10.159, 4.002, 5.278], [4.715, 6.122, 5.386], [6.066, 3.047, 6.192], [2.403, 4.637, 11.444], [5.531, 0.932, 9.433], [0.318, 7.854, 7.797], [0.245, 6.421, 8.571], [1.483, 10.086, 10.59], [8.157, 9.908, 6.262], [2.498, 0.361, 13.005], [4.162, 3.597, 8.249], [0.986, 2.583, 11.57], [6.352, 5.812, 11.793], [7.372, 3.883, 5.668], [3.384, 2.216, 7.85], [7.768, 0.681, 8.404], [3.17, 9.232, 7.155], [5.41, 7.195, 6.396], [4.157, 3.895, 9.778], [6.585, 6.391, 10.273], [1.33, 9.963, 12.251], [5.585, 6.609, 7.911], [2.811, 0.039, 6.262], [3.992, 10.275, 11.103], [9.612, 7.793, 6.676], [8.996, 4.578, 7.552], [4.389, 8.449, 6.464], [5.712, 3.369, 7.764], [6.442, 6.869, 12.95], [4.484, -1.226, 22.865], [2.075, 7.551, 19.633], [5.957, -1.225, 21.48], [3.481, -1.212, 19.13], [3.192, 7.532, 23.237], [8.477, 5.774, 21.286], [7.346, -1.128, 17.636], [7.344, 7.546, 19.552], [0.802, 4.07, 17.776], [8.48, 2.274, 21.287], [9.865, 7.538, 19.463], [4.484, 2.275, 22.868], [7.069, 4.028, 21.772], [4.567, 7.543, 19.253], [0.8, 7.544, 18.062], [5.952, 5.776, 21.478], [0.385, 0.524, 23.288], [0.385, 7.526, 23.29], [6.045, 0.556, 18.056], [10.115, 5.881, 17.559], [8.742, 2.269, 19.144], [4.841, -1.076, 17.538], [2.095, 5.873, 17.651], [3.231, -1.224, 21.279], [5.632, 7.524, 23.293], [2.076, 0.519, 19.627], [9.736, 2.274, 22.868], [4.86, 5.657, 17.592], [1.818, 4.029, 21.766], [2.129, 2.145, 17.612], [0.934, 3.938, 15.786], [4.61, 4.006, 19.487], [1.822, 0.527, 21.765], [0.7, 5.778, 21.475], [7.341, 5.711, 17.669], [7.072, 0.525, 21.773], [7.321, 0.54, 19.624], [9.852, 0.503, 19.478], [6.066, 7.513, 17.826], [8.727, 5.788, 19.128], [5.956, 2.276, 21.481], [7.329, 3.998, 19.639], [1.821, 7.527, 21.763], [0.706, -1.224, 21.474], [0.383, 4.026, 23.29], [5.63, 4.026, 23.294], [10.118, -1.226, 17.596], [3.453, 2.289, 19.154], [9.734, 5.776, 22.868], [8.482, -1.231, 21.287], [2.083, 4.006, 19.512], [9.816, 4.019, 19.246], [7.361, 2.278, 17.631], [8.697, 9.261, 19.15], [3.229, 2.277, 21.284], [9.739, -1.227, 22.867], [8.443, 4.028, 23.241], [8.445, 0.527, 23.242], [0.784, 0.484, 18.07], [3.189, 4.031, 23.237], [6.048, 7.584, 15.825], [4.875, 2.3, 17.591], [7.07, 7.525, 21.771], [3.225, 5.785, 21.282], [0.704, 2.278, 21.475], [3.193, 0.528, 23.236], [4.481, 5.777, 22.866], [5.633, 0.525, 23.294], [3.465, 5.766, 19.124], [4.608, 0.55, 19.458], [8.443, 7.525, 23.244], [6.044, 4.018, 18.08], [8.204, 8.606, 15.021], [6.637, 2.43, 12.73], [10.114, 2.135, 17.56], [6.226, 5.457, 14.951], [2.92, 7.36, 11.163], [8.872, 2.509, 15.285], [7.584, 4.732, 11.88], [0.689, 6.003, 14.781], [4.04, 8.753, 15.185], [2.934, 2.718, 15.308], [2.094, -1.231, 17.642], [9.481, 7.267, 11.92]]}, "run_times": ["melt and quench of 2 cells with the learned potential PET-MAD, 64 runs (156 atoms): 1,839 to 5,260 s each on 4 vCPUs (AMD EPYC, Intel Xeon).", "r²SCAN relaxation, 122 runs (156 atoms): 89 to 1,435 s each on 16 vCPUs (AMD EPYC, Intel Xeon).", "HSE06 single point, 4 runs (156 atoms): 441 to 870 s each on 16 vCPUs (AMD EPYC, Intel Xeon)."]}